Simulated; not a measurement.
{"formula": "Ca2LaRuO6", "space_group": "Pc", "property": "orbital make-up of the electronic states", "method": {"name": "r²SCAN, with Löwdin's projections of the states", "program": "our DFT code", "known_error": "In our tests on 61 crystals, our DFT code and VASP agreed within 0.05 eV on a centre and 1 point on a share nine times in ten, but another choice of orbitals often changes a share by 10 to 60% of itself, and typically moves a centre by 0.1 eV, or by 0.3 for an early metal's d and 0.7 for a metal's p."}, "notes": ["Our DFT code projects the states on free atoms' orbitals, made orthogonal by Löwdin's method, and our own script averages over energy, so counts and shares are approximate.", "A shell's centre is the mean energy of the middle 80% of its filled states, over all its element's atoms, and its marks are the means around their 10% and 90% points. Its count includes its share of the bonds, so a formally empty shell has one too.", "What a shell has below the lowest energy that is counted, as in the 2s bands of N, O and F, is left out, so its count can be short.", "Energies are from the valence-band top, and states are counted down to −12 eV. A shell may have gaps between its marks, so its centre is a mean and needn't be a level. Weight in a distant band can pull a mark far out, and the centre too.", "The shares of the highest filled and the lowest empty state are means over any states that are degenerate with them. Those within 0.3 eV can differ, since a flatter band nearby can outweigh that state.", "The rest of the states lies in shells that aren't named, such as most elements' outer s, or in no orbital, as between the atoms. Most metals' empty p shells aren't projected on, so their neighbours' counts and shares take in part of that weight.", "The empty d shell of Ca is projected on for the shares, and not for the counts.", "The d shells of Ca and La are wide enough to take in part of the neighbours' states, so their weight in the filled states can be too high.", "The f shell of La is empty in the free atom, so its count is mixed in from other states, and its weight in the filled states depends much on the projection.", "The remaining notes are on the crystal's structure and ground state.", "r²SCAN can choose the wrong magnetic order, or give one to a crystal that really has none."], "caution": "The crystal's structure or ground state is in some doubt; see the notes after the results.", "structure": {"cell": {"a": 5.603, "b": 5.854, "c": 9.805, "beta": 124.66}, "sites": [["Ca", "2a", 0, 0.1905, 0], ["Ca", "2a", 0.2649, 0.2467, 0.7475], ["La", "2a", 0.5256, 0.305, 0.4938], ["Ru", "2a", 0.7631, 0.2497, 0.2453], ["O", "2a", 0.0978, 0.2018, 0.4751], ["O", "2a", 0.423, 0.2932, 0.0181], ["O", "2a", 0.5323, 0.0679, 0.2967], ["O", "2a", 0.6549, 0.4703, 0.8099], ["O", "2a", 0.8767, 0.0264, 0.6816], ["O", "2a", 0.9968, 0.4298, 0.1947]], "relaxed_in": "r²SCAN", "starting_structure": "a calculated one from the Materials Project"}, "values": {"filled_shells": {"La 5d": {"electrons_per_atom": 1.2, "centre_eV": -2.92, "lower_mark_eV": -5.0, "upper_mark_eV": -1.1}, "La 4f": {"electrons_per_atom": 0.2, "centre_eV": -1.99, "lower_mark_eV": -4.0, "upper_mark_eV": -0.7}, "Ru 4d": {"electrons_per_atom": 5.5, "centre_eV": -4.05, "lower_mark_eV": -5.4, "upper_mark_eV": -0.2}, "O 2p": {"electrons_per_atom": 5.0, "centre_eV": -2.41, "lower_mark_eV": -4.8, "upper_mark_eV": -0.9}}, "shares_within_0.3_eV_of_the_valence_band_top_percent": {"O 2p": 54, "Ru 4d": 38, "Ca 3d": 2, "La 5d": 2, "La 4f": 1, "the rest": 3}, "shares_within_0.3_eV_of_the_conduction_band_bottom_percent": {"Ru 4d": 63, "O 2p": 28, "Ca 3d": 3, "La 5d": 2, "La 4f": 1, "the rest": 3}, "shares_of_the_highest_filled_state_percent": {"O 2p": 57, "Ru 4d": 36, "Ca 3d": 2, "La 5d": 1, "La 4f": 1, "the rest": 3}, "shares_of_the_lowest_empty_state_percent": {"Ru 4d": 64, "O 2p": 25, "Ca 3d": 5, "La 5d": 2, "La 4f": 1, "the rest": 3}}, "ground_state": {"method": "r²SCAN", "program": "our DFT code", "energy_above_hull_meV_per_atom": 0, "magnetic_order": "antiferromagnetic"}, "notes_on_the_results": {"notes": ["The remaining notes are on the crystal's structure and ground state.", "Without a U, the gap in r²SCAN of a compound with moments on an open d shell can be several times too narrow.", "The ground state leaves out spin–orbit coupling, which is strong on Ru, and can change or remove the moments, and with them the order and any gap."]}, "run_times": {"this_property": ["Our DFT code, r²SCAN single point with density of states, 2 runs (40 atoms, 48 k-points, 448-point k-mesh for the density of states, spin-polarised): 7.3 min each on 16 vCPUs (AMD EPYC).", "Of these, the runs added for the analysis of the shells (methods run: r²SCAN) used 1.9 vCPU-hours.", "Of these, the runs added for the analysis of the band edges (methods run: r²SCAN) used 1.9 vCPU-hours.", "A calculation may also rest on runs that weren't added for it."]}}